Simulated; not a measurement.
{"formula": "Y4Au10Cd3", "space_group": "Cmce", "property": "orbital make-up of the electronic states", "method": {"name": "r²SCAN, with Löwdin's projections of the states", "program": "our DFT code", "known_error": "In our tests on 61 crystals, our DFT code and VASP agreed within 0.05 eV on a centre and 1 point on a share nine times in ten, but another choice of orbitals often changes a share by 10 to 60% of itself, and typically moves a centre by 0.1 eV, or by 0.3 for an early metal's d and 0.7 for a metal's p."}, "notes": ["Our DFT code projects the states on free atoms' orbitals, made orthogonal by Löwdin's method, and our own script averages over energy, so counts and shares are approximate.", "A shell's centre is the mean energy of the middle 80% of its filled states, over all its element's atoms, and its marks are the means around their 10% and 90% points. Its count includes its share of the bonds, so a formally empty shell has one too.", "In our tests against measurement (in arXiv:1505.05245 and arXiv:2007.11150), r²SCAN put the d states of Zn and Cd 1.6 to 3.2 eV too high.", "Energies are from the Fermi level, and states are counted down to −12 eV, or −17 for Y 4d and Cd 4d. A shell may have gaps between its marks, so its centre is a mean and needn't be a level. Weight in a distant band can pull a mark far out, and the centre too.", "Densities of states are of both spins, and are converged to about 5%, except beside narrow peaks and in dips. Those at the Fermi level are averaged over about 0.1 eV, so beside a steep edge they take in its tail.", "The d shell of Y is wide enough to take in part of the neighbours' states, so its weight in the filled states and at the Fermi level can be too high.", "These states are calculated without spin–orbit coupling, which would split Au 5d."], "caution": "Some of these results are doubtful; see the notes after them.", "values": {"filled_shells": {"Y 4d": {"electrons_per_atom": 2.2, "centre_eV": -2.99, "lower_mark_eV": -6.3, "upper_mark_eV": -0.3}, "Au 5d": {"electrons_per_atom": 9.7, "centre_eV": -4.86, "lower_mark_eV": -6.1, "upper_mark_eV": -3.5}, "Cd 4d": {"electrons_per_atom": 10.0, "centre_eV": -9.24, "lower_mark_eV": -9.4, "upper_mark_eV": -8.7}}, "states_at_the_fermi_level_per_eV_per_atom": 0.43, "mean_states_per_eV_per_atom_in_ranges_from_the_fermi_level": {"−1.5 to 0 eV": 0.34, "−0.3 to 0 eV": 0.39, "0 to 0.3 eV": 0.45, "0 to 1.5 eV": 0.43}, "shares_at_the_fermi_level_percent": {"Y 4d": 47, "Au 5d": 7, "the rest": 45}, "states_at_the_fermi_level_per_eV_per_atom_of_its_element": {"Y 4d": 0.86, "Au 5d": 0.053, "Cd 4d": 0.007}}, "structure": {"cell": {"a": 13.793, "b": 10.012, "c": 10.082}, "sites": [["Y", "8d", 0.3012, 0, 0], ["Y", "8f", 0, 0.1975, 0.2974], ["Au", "8f", 0, 0.0979, 0.5959], ["Au", "16g", 0.1406, 0.0219, 0.7911], ["Au", "16g", 0.1406, 0.2094, 0.0124], ["Cd", "4a", 0, 0, 0], ["Cd", "8e", 0.25, 0.2314, 0.25]], "relaxed_in": "r²SCAN", "starting_structure": "a calculated one from the Materials Cloud three-dimensional crystals database, as copied in the data set Massive Atomic Diversity"}, "ground_state": {"method": "r²SCAN", "program": "our DFT code", "energy_above_hull_meV_per_atom": 0, "magnetic_order": "none"}, "notes_on_the_results": {"notes": ["Within 1.5 eV of the Fermi level the density of states, per eV and atom and averaged over about 0.1 eV, is highest (0.50) at +0.45 eV. Within 1.5 eV of the Fermi level it is lowest (0.26) at the lower end of that range.", "The rest of the states lies in shells that aren't named, such as most elements' outer s, or in no orbital, as between the atoms. At the Fermi level it is so large that the named shells are a poor description. Most metals' empty p shells aren't projected on, so their neighbours' counts and shares take in part of that weight."]}, "run_times": {"this_property": ["Our DFT code, r²SCAN single point with density of states (34 atoms, 100 k-points, 448-point k-mesh for the density of states): 1.7 min on 16 vCPUs (AMD EPYC)."]}}